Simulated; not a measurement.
{"material": "Al0.67Sc0.33N with Zn on 8.33% of the cation sites and Ti on 8.33% of the cation sites, stress-free", "wanted": "its permittivity, stiffness and piezoelectric constants", "series": ["Wurtzites with 4 Zn on cation sites and 4 Ti on cation sites, in a cell of 48 formula units, stress-free: the host changes", "Al0.67Sc0.33N with 4 X on cation sites and 4 Ti on cation sites, in a cell of 48 formula units, stress-free: the element X changes", "Al0.67Sc0.33N with n Zn on cation sites and n Ti on cation sites, in a cell of 48 formula units, stress-free: the number n changes", "Al0.67Sc0.33N with 4 Zn on cation sites and 4 X on cation sites, in a cell of 48 formula units, stress-free: the element X changes"], "method": "Plane-wave PAW DFT in our DFT code, at 0 K, in a neutral periodic cell of 48 formula units, Al24Sc16Ti4Zn4N48, with a smooth cutoff centred at 570 eV (510 in HSE06). Structures were searched with the learned potential PET-MAD, and relaxed on the forces of r²SCAN+rVV10. The cations are in one fixed quasi-random arrangement. The cell's a and c are relaxed, and it keeps its hexagonal shape. Values in r²SCAN, PBEsol, LDA and HSE06 are each relaxed again in that functional, on its own lattice. Gaps are between the last filled and the first empty level on four k-points that include Γ, after a search for lower electronic states. Optical permittivities and Born charges are by perturbation theory, on k-points that our DFT code refines. The ions' harmonic response, the stiffness and the Berry phases are by finite differences on the k-point (¼, ¼, ¼), and in HSE06 on those four points.", "definitions": "Permittivities are relative and at fixed strain, stiffnesses are at fixed field, and piezoelectric constants are the proper ones. All are those of one domain, with no part from moving walls, hopping defects or a change of phase. Axis 3 is c, from a cation to the anion that it bonds along c, and the tensors are averaged about it. d33f = e33/C33 and e31f = e31 − e33·C13/C33 are a clamped film's, kt² = e33²/(e33² + ε₀·ε33·C33), and the sound speed is the longitudinal one at open circuit. The effective polar frequency is that at which one vibration with all the Born charges' strength would give the ions' part of the permittivity. The shifts are means along axis 3, for a field or a strain along it, and linearity is tested only there. Coordinations are Hoppe's effective ones.", "known_errors": ["Mean errors of r²SCAN+rVV10 against measurements at room temperature, with marks that were set beforehand: undoped wurtzites' stiffness, 5% on 15 values (mark 10%); undoped wurtzites' piezoelectric constants, 17% on 6 values (mark 20%); undoped wurtzites' static permittivity, 8% on 5 values (mark 15%); AlScN's stiffness, 5% on 14 values (mark 10%) and 8% on 6 changes with doping (mark 50%); AlScN's piezoelectric constants e, 10% on 11 values (mark 20%) and 22% on 2 changes with doping (mark 50%); AlScN's piezoelectric constants d, 13% on 7 values (mark 30%); d33 in wurtzite alloys other than AlScN, 57% on 4 values (mark 30%), which misses; their gain in d33, 37% on 6 changes with doping (mark 50%); AlN alloys' coupling, 36% on 7 values (mark 30%) and 65% on 2 changes with doping (mark 50%), which misses; AlN alloys' sound speed, 6% on 5 values (mark 7%) and 20% on 3 changes with doping (mark 50%); AlN alloys' static permittivity, 19% on 8 values (mark 20%); wurtzites' optical permittivity, 12% on 11 values (mark 10%) and 37% on 5 changes with doping (mark 50%), which misses.", "For AlN and its alloys alone, the sizes were off by these amounts: static permittivity −35 to +15% (9 values); constants e −13 to +24% (14 values); constants d −22 to +28% (9 values); coupling −4 to +94% (7 values); stiffness −16 to +14% (19 values); optical permittivity −6 to −3% (3 values).", "Most alloys' measured values are films' or resonators', and laboratories differ by up to about half, so that error may not all be the method's. Strained films, GaN's piezoelectric constants and hosts other than AlN, GaN and ZnO weren't checked against measurements.", "Against denser k-meshes, in three alloys, the semilocal permittivities, stiffnesses and e33 moved by 0.2% at most, and the shears' e by under 2%.", "In 8 polar cells VASP, along our DFT code's patterns of shifts, differed on average by 12.6% in the ions' part of ε33, 1.2% in e33 and 0.3% in C33.", "In 12 nitride alloys, the standard deviation between two or three quasi-random arrangements was 0 to 8% in e33, 1 to 12% in d33f and 0 to 5% in ε33."], "doubts": ["Some of these results are doubtful; see the notes after them."], "phases": {"wurtzite": {"static_permittivity_33": {"r²SCAN+rVV10": 15.93, "r²SCAN": 15.71, "PBEsol": 18.16, "LDA": 19.83, "HSE06": 15.53}, "static_permittivity_11": {"r²SCAN+rVV10": 10.41, "r²SCAN": 10.47, "PBEsol": 11.06, "LDA": 10.89, "HSE06": 10.15}, "optical_permittivity_33": {"r²SCAN+rVV10": 5.88, "r²SCAN": 5.84, "PBEsol": 6.51, "LDA": 6.51, "HSE06": 5.46}, "optical_permittivity_11": {"r²SCAN+rVV10": 5.49, "r²SCAN": 5.46, "PBEsol": 6.01, "LDA": 6.01, "HSE06": 5.13}, "e33_C_per_m2": {"r²SCAN+rVV10": 3.06, "r²SCAN": 2.87, "PBEsol": 3.55, "LDA": 4.17, "HSE06": 2.99}, "e31_C_per_m2": {"r²SCAN+rVV10": -0.71, "r²SCAN": -0.66, "PBEsol": -0.77, "LDA": -0.92, "HSE06": -0.66}, "e15_C_per_m2": {"r²SCAN+rVV10": -0.2, "r²SCAN": -0.19, "PBEsol": -0.19, "LDA": -0.19, "HSE06": -0.18}, "d33_pm_per_V": {"r²SCAN+rVV10": 41.4, "r²SCAN": 34.7, "PBEsol": 82.1, "LDA": 167.7, "HSE06": 38.6}, "d31_pm_per_V": {"r²SCAN+rVV10": -14.2, "r²SCAN": -12.0, "PBEsol": -27.5, "LDA": -55.6, "HSE06": -13.1}, "d15_pm_per_V": {"r²SCAN+rVV10": -2.1, "r²SCAN": -2.0, "PBEsol": -2.1, "LDA": -1.9, "HSE06": -1.9}, "d33f_pm_per_V": {"r²SCAN+rVV10": 18.28, "r²SCAN": 16.49, "PBEsol": 26.47, "LDA": 34.0, "HSE06": 17.74}, "e31f_C_per_m2": {"r²SCAN+rVV10": -3.19, "r²SCAN": -2.84, "PBEsol": -4.35, "LDA": -5.93, "HSE06": -3.03}, "thickness_coupling_kt2_percent": {"r²SCAN+rVV10": 28.4, "r²SCAN": 25.4, "PBEsol": 36.9, "LDA": 44.6, "HSE06": 27.8}, "C33_GPa": {"r²SCAN+rVV10": 167, "r²SCAN": 174, "PBEsol": 134, "LDA": 123, "HSE06": 168}, "C11_GPa": {"r²SCAN+rVV10": 291, "r²SCAN": 289, "PBEsol": 278, "LDA": 293, "HSE06": 293}, "C12_GPa": {"r²SCAN+rVV10": 154, "r²SCAN": 149, "PBEsol": 153, "LDA": 168, "HSE06": 150}, "C13_GPa": {"r²SCAN+rVV10": 136, "r²SCAN": 132, "PBEsol": 135, "LDA": 147, "HSE06": 134}, "C44_GPa": {"r²SCAN+rVV10": 97, "r²SCAN": 96, "PBEsol": 94, "LDA": 102, "HSE06": 99}, "sound_speed_along_c_km_per_s": {"r²SCAN+rVV10": 7.97, "r²SCAN": 7.99, "PBEsol": 7.59, "LDA": 7.64, "HSE06": 7.98}, "gap_eV": {"r²SCAN+rVV10": 2.0, "r²SCAN": 2.01, "PBEsol": 1.75, "LDA": 1.71, "HSE06": 2.99}, "lattice_constants_A": {"r²SCAN+rVV10": [3.304, 4.968], "r²SCAN": [3.305, 4.995], "PBEsol": [3.315, 4.915], "LDA": [3.301, 4.812], "HSE06": [3.305, 4.977]}, "what_explains_them_in_r²SCAN+rVV10": {"c_over_a": 1.503, "mean_u": 0.4007, "least_and_most_buckling_of_a_column_A": [0.31, 0.62], "volume_per_cation_site_A3": 23.49, "density_g_per_cm3": 3.671, "by_element": {"Al": {"coordination": 3.9, "bond_A": 1.903, "bader_charge_e": 2.49, "born_charge_11_33_e": [2.71, 2.81], "shift_against_N_pm_per_MV_per_cm": 0.33, "shift_against_N_pm_per_percent_of_strain": 1.33}, "Sc": {"coordination": 4.0, "bond_A": 2.08, "bader_charge_e": 1.88, "born_charge_11_33_e": [3.05, 3.36], "shift_against_N_pm_per_MV_per_cm": 0.54, "shift_against_N_pm_per_percent_of_strain": 2.4}, "Ti": {"coordination": 3.9, "bond_A": 1.934, "bader_charge_e": 2.03, "born_charge_11_33_e": [3.56, 4.1], "shift_against_N_pm_per_MV_per_cm": 0.37, "shift_against_N_pm_per_percent_of_strain": 1.63}, "Zn": {"coordination": 3.9, "bond_A": 2.051, "bader_charge_e": 1.09, "born_charge_11_33_e": [1.89, 2.08], "shift_against_N_pm_per_MV_per_cm": 0.42, "shift_against_N_pm_per_percent_of_strain": 1.09}, "N": {"coordination": 3.7, "bond_A": 1.958, "bader_charge_e": -2.13, "born_charge_11_33_e": [-2.83, -3.04]}}, "largest_shear_stress_that_the_held_shape_leaves_GPa": 0.4, "effective_polar_frequency_11_33_per_cm": [591, 443], "ions'_part_of_the_permittivity_33": {"linear": 10.06, "between fields of ±1 MV/cm": 10.06}, "with_the_ions_clamped": {"e33_C_per_m2": -0.59, "C33_GPa": 343}, "ions'_part_of_e33_C_per_m2": {"linear": 3.65, "between strains of ±0.5%": 3.65}}}}, "changes": {"from": "AlN with Sc on 33.3% of the cation sites, stress-free", "the wurtzite phase's static permittivity along c": {"r²SCAN+rVV10": 3.0, "r²SCAN": 2.82, "PBEsol": 4.25, "LDA": 6.07, "HSE06": 2.75, "methods_agree_on_the_sign": "yes"}, "the wurtzite phase's e33, in C/m²": {"r²SCAN+rVV10": 0.54, "r²SCAN": 0.46, "PBEsol": 0.86, "LDA": 1.32, "HSE06": 0.46, "methods_agree_on_the_sign": "yes"}, "the wurtzite phase's d33 with its plane clamped, in pm/V": {"r²SCAN+rVV10": 6.22, "r²SCAN": 5.17, "PBEsol": 11.95, "LDA": 18.71, "HSE06": 5.57, "methods_agree_on_the_sign": "yes"}, "the wurtzite phase's thickness coupling kt², in %": {"r²SCAN+rVV10": 7.4, "r²SCAN": 6.1, "PBEsol": 12.9, "LDA": 18.2, "HSE06": 6.4, "methods_agree_on_the_sign": "yes"}, "the wurtzite phase's C33, in GPa": {"r²SCAN+rVV10": -42, "r²SCAN": -39, "PBEsol": -51, "LDA": -64, "HSE06": -40, "methods_agree_on_the_sign": "yes"}}, "r²SCAN+rVV10_structure_of_the_wurtzite_phase": {"cell_A": [[9.913, 0.0, 0.0], [0.0, 11.447, 0.0], [0.0, 0.0, 9.935]], "fractional_positions": {"Al": "0.0010 0.0074 0.0039; 0.1657 0.2413 0.0055; 0.9950 0.1591 0.2496; 0.9927 0.0037 0.5036; 0.9930 0.1613 0.7561; 0.1594 0.9286 0.2582; 0.9902 0.4964 0.5089; 0.9986 0.6751 0.7423; 0.1604 0.9214 0.7513; 0.3362 0.1683 0.2591; 0.5065 0.4084 0.2616; 0.5140 0.2497 0.5017; 0.3408 0.4978 0.0120; 0.4999 0.7486 0.0006; 0.5114 0.9192 0.2570; 0.5095 0.7503 0.5032; 0.5039 0.9159 0.7508; 0.8353 0.2417 0.0015; 0.6688 0.1606 0.2579; 0.8284 0.2448 0.5037; 0.6721 0.1598 0.7519; 0.8357 0.9221 0.2569; 0.6731 0.4997 0.5008; 0.8378 0.9249 0.7508", "Sc": "0.1594 0.4113 0.2386; 0.9936 0.4997 0.9870; 0.1595 0.7562 0.0062; 0.1556 0.7560 0.4848; 0.3321 0.9984 0.0049; 0.5024 0.2532 0.0018; 0.3408 0.9966 0.4852; 0.3339 0.1621 0.7374; 0.5037 0.4157 0.7428; 0.3405 0.6742 0.2435; 0.3322 0.4966 0.4833; 0.3302 0.6723 0.7465; 0.6694 0.9988 0.9900; 0.8297 0.4093 0.2527; 0.8340 0.7570 0.9870; 0.6734 0.6699 0.2532", "Ti": "0.1549 0.2481 0.4949; 0.1645 0.4121 0.7547; 0.8322 0.4072 0.7447; 0.6719 0.6724 0.7429", "Zn": "0.9919 0.6722 0.2596; 0.6728 0.9982 0.5058; 0.6602 0.4998 0.0031; 0.8318 0.7563 0.5004", "N": "0.9995 0.0034 0.1944; 0.1649 0.2314 0.1999; 0.9901 0.1671 0.4438; 0.1441 0.4085 0.4532; 0.9999 0.0059 0.6947; 0.1461 0.2508 0.6909; 0.0021 0.1701 0.9462; 0.1798 0.4069 0.9528; 0.9929 0.5024 0.1902; 0.1659 0.7679 0.2184; 0.9928 0.6505 0.4681; 0.1518 0.9354 0.4456; 0.0006 0.4998 0.7109; 0.1556 0.7611 0.7037; 0.0017 0.6664 0.9303; 0.1544 0.9285 0.9422; 0.3379 0.0045 0.2242; 0.5010 0.2460 0.2141; 0.3353 0.1859 0.4583; 0.5160 0.4113 0.4586; 0.3342 0.9859 0.7010; 0.5169 0.2406 0.6943; 0.3241 0.1708 0.9453; 0.4894 0.4223 0.9452; 0.3453 0.4886 0.2111; 0.5075 0.7660 0.1882; 0.3451 0.6728 0.4600; 0.5109 0.9032 0.4437; 0.3167 0.4928 0.6952; 0.5108 0.7570 0.6948; 0.3384 0.6593 0.9669; 0.4952 0.9028 0.9392; 0.6683 0.0028 0.2027; 0.8337 0.2335 0.1918; 0.6701 0.1741 0.4459; 0.8335 0.4102 0.4695; 0.6680 0.9984 0.7180; 0.8342 0.2392 0.6952; 0.6776 0.1730 0.9401; 0.8264 0.3985 0.9326; 0.6563 0.4920 0.2066; 0.8354 0.7675 0.1937; 0.6612 0.6590 0.4637; 0.8441 0.9234 0.4451; 0.6818 0.5035 0.6942; 0.8346 0.7593 0.7191; 0.6535 0.6683 0.9343; 0.8512 0.9310 0.9388"}}, "notes_on_the_results": {"doubts": ["The wurtzite phase's softest strain has a modulus of 67 GPa in r²SCAN+rVV10, 69 GPa in r²SCAN, 40 GPa in PBEsol, 23 GPa in LDA and 70 GPa in HSE06, so the constants d that involve it are uncertain.", "The methods disagree widely on the wurtzite phase's d33 with its plane clamped, in pm/V: from 16.49 to 34.0."]}, "run_times": ["one phase's search with PET-MAD, and its r²SCAN+rVV10 relaxations in our DFT code, 2 runs (96 atoms): 190 to 211 s each on 8 vCPUs (Intel Xeon).", "r²SCAN+rVV10 relaxations and responses to fields and strains, for 1 phase, in our DFT code (96 atoms): 1,063 s on 16 vCPUs (AMD EPYC).", "the phases relaxed again in r²SCAN, in our DFT code, with steps from PET-MAD (96 atoms): 55 s on 8 vCPUs (Intel Xeon).", "r²SCAN relaxations and responses to fields and strains, for 1 phase, in our DFT code (96 atoms): 1,669 s on 16 vCPUs (Intel Xeon).", "the phases relaxed again in PBEsol, in our DFT code, with steps from PET-MAD (96 atoms): 39 s on 8 vCPUs (Intel Xeon).", "PBEsol relaxations and responses to fields and strains, for 1 phase, in our DFT code (96 atoms): 770 s on 16 vCPUs (Intel Xeon).", "the phases relaxed again in LDA, in our DFT code, with steps from PET-MAD (96 atoms): 662 s on 8 vCPUs (Intel Xeon).", "LDA relaxations and responses to fields and strains, for 1 phase, in our DFT code (96 atoms): 613 s on 16 vCPUs (Intel Xeon).", "HSE06 relaxations and responses to fields and strains, for 1 phase, in our DFT code (96 atoms): 5,465 s on 16 vCPUs (AMD EPYC)."]}